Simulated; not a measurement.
{"formula": "Y3AlC", "space_group": "Pm-3m", "property": "surface energy and work function", "of": {"face": "(1 1 0)", "termination": "half a plane of Y, with YAlC at 1.73 Å beneath it as cut"}, "method": {"name": "r²SCAN on a slab", "program": "dft", "known_error": "In our r²SCAN tests, work functions were 0.2 eV too low on average and up to 0.7 (37 faces of 16 crystals), and five elements' mean surface energies within 21% of measurement; compounds' are untested."}, "notes": ["The surface stress is rough: in our test on one face of a metal, it went from 0.8 to 1.9 N/m with the mesh and the thickness.", "The cut leaves half of one plane on each side, and a face that ends in a whole plane can have very different values.", "The cut breaks 23.7 Y–Y (3.46 Å), 17.8 Y–Al (3.46 Å) and 5.9 Y–C (2.44 Å) bonds per nm², for the two new faces together.", "The slab is bare and stoichiometric. A learned potential (PET-OMat) chose its cut and starting positions, from which r²SCAN relaxed it. A reconstruction may have been missed, and no other thickness was tried."], "caution": "The crystal's structure or ground state is in some doubt; see the notes after the results.", "values": {"surface_energy_J_per_m2": 1.38, "work_function_eV": 2.3, "tensile_surface_stress_averaged_over_directions_N_per_m": 1.3, "outer_atoms_move_out_from_slab_middle_A": {"Y": -0.47}}, "structure": {"cell": {"a": 4.887}, "sites": [["Y", "3c", 0, 0.5, 0.5], ["Al", "1a", 0, 0, 0], ["C", "1b", 0.5, 0.5, 0.5]], "relaxed_in": "r²SCAN", "starting_structure": "a calculated one from the Materials Project", "slab": {"atoms": 25, "thickness_A": 17.3, "surface_cell": {"a": 4.89, "b": 6.91, "gamma": 90.0}}}, "ground_state": {"method": "r²SCAN", "program": "dft", "energy_above_hull_meV_per_atom": 0, "magnetic_order": "none"}, "notes_on_the_results": {"notes": ["The remaining notes are on the crystal's structure and ground state.", "The ground state's bands, in r²SCAN, touch or overlap only slightly, and that functional can close a real gap."]}, "run_times": {"this_property": ["The learned potential PET-OMat, first guess at the structure, which DFT may not use (5 atoms): 11 s on 4 vCPUs (AMD EPYC).", "The learned potential PET-OMat, screening and relaxations of candidate slabs, 3 runs (at most 112 atoms): from 40 s (1 face) to 2.5 min (7 faces) on 16 vCPUs (AMD EPYC), summing to 4.2 min.", "r²SCAN relaxation in a fixed cell, 4 runs (cell with vacuum): from 11 s (15 atoms, 64 k-points, 4 steps) to 2.0 min (60 atoms, 16 k-points, 6 steps) on 16 vCPUs (AMD EPYC), summing to 4.3 min.", "r²SCAN single point, 4 runs: from 19 s (5 atoms, 2,016 k-points) to 35 s (5 atoms, 1,824 k-points) on 4 vCPUs (AMD EPYC), summing to 2.0 min.", "r²SCAN single point, 4 runs: from 10 s (10 atoms, 900 k-points) to 1.7 min (60 atoms, 30 k-points, cell with vacuum) on 16 vCPUs (AMD EPYC), summing to 3.6 min.", "Together these used 3.4 vCPU-hours.", "These runs were for 4 cuts of its faces together."]}}